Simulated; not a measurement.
{"formula": "YSc3Ni2", "space_group": "C2/m", "property": "plasma frequency and Fermi velocity", "method": {"name": "r²SCAN", "program": "The DFT code and BoltzTraP2 26.3.1", "known_error": "In our tests on 28 metals, its plasma frequencies missed the measured ones by 13% in the median and were mostly too high, most of all in the magnets Fe and FeSn, at 1.7 and 2.6 times the measured."}, "notes": ["BoltzTraP2 interpolated the bands from 1897 irreducible k-points. The sums over the Fermi surface are at 300 K, without spin–orbit coupling. The plasma frequency is Drude's, unscreened. All electrons are taken to have one mean free path λ, which isn't calculated. Correlations that make electrons heavier are left out."], "structure": {"cell": {"a": 14.349, "b": 4.717, "c": 7.702, "beta": 113.48}, "sites": [["Y", "4i", 0.1349, 0, 0.2174], ["Sc", "4i", 0.0686, 0, 0.7309], ["Sc", "4i", 0.3154, 0, 0.0104], ["Sc", "4i", 0.3748, 0, 0.4905], ["Ni", "4i", 0.2224, 0, 0.6272], ["Ni", "4i", 0.4982, 0, 0.8465]], "relaxed_in": "r²SCAN", "starting_structure": "a calculated one from the Alexandria database"}, "values": {"plasma_frequency_eV": 2.02, "rms_fermi_velocity_1e5_m_per_s": 2.11, "resistivity_times_mean_free_path_1e-16_ohm_m2": 27.2, "lowest_plasma_frequency_eV": 1.7, "highest_plasma_frequency_eV": 2.48, "resistivity_times_mean_free_path_along_best_axis_1e-16_ohm_m2": 18.9, "resistivity_times_mean_free_path_along_worst_axis_1e-16_ohm_m2": 37.0}, "ground_state": {"method": "r²SCAN", "program": "dft", "energy_above_hull_meV_per_atom": 100, "magnetic_order": "none"}, "notes_on_the_results": {"notes": ["The plasma frequency is 2.48 eV along b, 1.79 at 15° from [101] and 1.70 at 21° from [10−1], with a root mean square of 2.02. On their own k-mesh, these sums have 0.70 states per eV and atom at the Fermi level.", "The resistivity times λ is 18.9 × 10⁻¹⁶ Ω m² along b, 33.1 normal to the ab plane and 37.0 along a, with a harmonic mean of 27.2.", "The remaining notes are on the crystal's structure and ground state.", "Another structure of this formula, one from Alexandria in space group Pmc2_1, lies 48 meV per atom below the crystal."]}, "run_times": {"this_property": ["r²SCAN single point with band energies, 8 runs (12 atoms, 200 k-points): from 15 s (bands at 88 k-points) to 49 s (bands at 948 k-points) on 16 vCPUs (Intel Xeon), summing to 4.8 min.", "BoltzTraP2, band interpolation and Boltzmann transport, 4 runs (12 atoms, 8 bands): from 3 s (88 irreducible k-points) to 14 s (1,897 irreducible k-points) on 4 vCPUs (Intel Xeon), summing to 24 s.", "Together these used 79 vCPU-minutes."]}}